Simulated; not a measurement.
{"formula": "VAs", "space_group": "I4_1md", "property": "band gap", "method": {"name": "HSE06, without phonons or spin–orbit coupling", "program": "dft", "known_error": "In our tests HSE06 closed several narrow gaps, of up to 0.3 eV, and an optical one of 0.75 eV. A zero can also be false where the real crystal has a lower symmetry."}, "notes": ["The run keeps the crystal's symmetry, so it could miss a gap that needs orbitals or charges to order."], "caution": "The crystal's structure or ground state is in some doubt; see the notes after the results.", "structure": {"cell": {"a": 3.294, "c": 11.213}, "sites": [["V", "4a", 0, 0, 0], ["As", "4a", 0, 0, 0.4174]], "relaxed_in": "r²SCAN", "starting_structure": "a calculated one from the Alexandria database"}, "values": {"band_gap_eV": 0.0, "sizes_of_the_largest_moments_within_atomic_spheres_μB": {"V": 1.4}}, "measured": ["Measured on VAs (Pnma): band gap 0 eV (metallic, no gap)."], "ground_state": {"method": "r²SCAN", "program": "dft", "energy_above_hull_meV_per_atom": 121, "band_gap_eV": 0.0, "magnetic_order": "antiferromagnetic"}, "notes_on_the_results": {"notes": ["The valence and conduction bands overlap, by at least 0.25 eV.", "The remaining notes are on the crystal's structure and ground state.", "The crystal lies 121 meV per atom above another structure of this formula, one from the Materials Project in space group Cmcm.", "DFT often gives a metal weak moments that the real one lacks, so this one's may not be real.", "The ground state's bands, in r²SCAN, touch or overlap only slightly, and that functional can close a real gap."]}, "run_times": {"this_property": ["HSE06 single point with band energies (4 atoms, 243 k-points, bands at 10 k-points, spin-polarised): 22 s on 16 vCPUs (AMD EPYC).", "HSE06 single point (4 atoms, 243 k-points, spin-polarised): 20 s on 16 vCPUs (Intel Xeon).", "Together these used 11 vCPU-minutes."]}}